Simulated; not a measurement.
{"formula": "BaPdCuSn2", "space_group": "I-4m2", "property": "relaxed structure and formation energy", "method": {"name": "r²SCAN", "program": "dft", "known_error": "On alloys and other crystals with few anions or none in our tests, it missed measured formation enthalpies by 0.05 eV per atom and volumes by 1.5% on average. Its competing phases and elements may have used any of our builds. Put on one zero, their energies agreed within 0.13 meV per atom in nine of ten, but about one magnetic run in fifty ended in another state."}, "notes": ["A learned potential took the relaxation's first steps, and DFT finished it. No distortion of lower symmetry was looked for, except any that an order of spins or orbitals brings, so the crystal may be unstable against one.", "The values with spin–orbit coupling rest on a further run, with no atom moved. All the others leave it out.", "The hull is built from a list of measured and predicted phases of these elements, in the same method. Most of those were relaxed by a learned potential and then loosely by DFT, which in a few left the potential's cell as it was.", "In our tests the cohesive energies of 22 transition metals missed by 0.4 eV per atom on average, and a compound carries its elements' errors in proportion.", "The states at the Fermi level are averaged over about 0.1 eV.", "The formation energy is relative to bcc Ba, fcc Pd (ferromagnetic in r²SCAN, unlike the real metal; the moments lower that metal by about 10 meV per Pd atom), fcc Cu and grey Sn.", "Our list of phases has no other structure of this formula, so none was compared.", "r²SCAN puts grey tin, the reference for Sn, about 0.1 eV per atom too far below white tin, the metal (against the real difference in Mehl et al., arXiv:2010.07168). So a metal's formation energy can be about 0.1 eV too high for each Sn atom, as our fit to measured intermetallics also finds, with a wide scatter. That changes its energy above the hull only where elemental Sn is a competing phase."], "structure": {"cell": {"a": 4.742, "c": 10.961}, "sites": [["Ba", "2a", 0, 0, 0], ["Pd", "2c", 0, 0.5, 0.25], ["Cu", "2d", 0, 0.5, 0.75], ["Sn", "4e", 0, 0, 0.3608]], "relaxed_in": "r²SCAN", "before_relaxation": {"source": "a calculated one from the Alexandria database", "space_group": "I-4m2", "cell": {"a": 4.773, "c": 11.125}, "sites": [["Ba", "2a", 0, 0, 0], ["Pd", "2c", 0, 0.5, 0.25], ["Cu", "2d", 0, 0.5, 0.75], ["Sn", "4e", 0, 0, 0.3618]]}}, "values": {"formation_energy_eV_per_atom": -0.537, "energy_above_hull_meV_per_atom": 62, "cohesive_energy_eV_per_atom": 3.85, "band_gap_eV": 0.0, "states_at_fermi_level_per_eV_per_atom": 0.52, "unenhanced_sommerfeld_coefficient_mJ_per_K2_per_mol_of_atoms": 1.22, "density_g_per_cm3": 7.34, "volume_Å3_per_atom": 24.65, "magnetic_order": "none", "formation_energy_with_spin_orbit_eV_per_atom": -0.535, "band_gap_with_spin_orbit_eV": 0.0, "states_at_fermi_level_with_spin_orbit_per_eV_per_atom": 0.52, "dimensions_of_bonding": 3, "is_polar": false, "nearest_neighbours_Å": {"Cu–Sn": 2.66, "Pd–Sn": 2.66, "Ba–Pd": 3.62}, "neighbours": {"Ba": "4 Pd at 3.62 Å, 4 Cu at 3.62 Å and 10 Sn (8 at 3.68 and 2 at 3.95 Å)", "Pd": "4 Sn at 2.66 Å, 4 Cu at 3.35 Å and 4 Ba at 3.62 Å", "Cu": "4 Sn at 2.66 Å, 4 Pd at 3.35 Å and 4 Ba at 3.62 Å", "Sn": "2 Pd at 2.66 Å, 2 Cu at 2.66 Å, 1 Sn at 3.05 Å and 5 Ba (4 at 3.68 and 1 at 3.95 Å)"}, "lowest_mixture_of_other_formulas": [{"formula": "BaPdSn2", "space_group": "Cmcm", "share_of_atoms": 0.8, "formation_energy_eV_per_atom": -0.748, "structure_is_by_analogy": true}, {"formula": "Cu", "share_of_atoms": 0.2}], "energy_above_that_mixture_meV_per_atom": 62}, "notes_on_the_results": {"notes": ["No lower state came from starting with parallel spins."]}, "run_times": {"relaxation_and_ground_state": ["The learned potential PET-MAD, first guess at the structure, which DFT may not use (5 atoms): 10 s on 4 vCPUs (AMD EPYC).", "r²SCAN single point, 5 runs (5 atoms): from 10 s (75 k-points, spin-polarised) to 31 s (864 k-points) on 4 vCPUs (Intel Xeon), summing to 85 s.", "r²SCAN relaxation (5 atoms, 400 k-points, 4 steps): 23 s on 4 vCPUs (Intel Xeon).", "r²SCAN relaxation (5 atoms, 864 k-points, 4 steps): 15 s on 16 vCPUs (Intel Xeon).", "r²SCAN single point with band energies (5 atoms, 400 k-points, bands at 153 k-points): 43 s on 4 vCPUs (Intel Xeon).", "r²SCAN single point with density of states (5 atoms, 147 k-points, 1,176-point k-mesh for the density of states): 32 s on 4 vCPUs (Intel Xeon).", "r²SCAN+SOC single point with density of states (5 atoms, 147 k-points, 1,176-point k-mesh for the density of states): 11 s on 16 vCPUs (AMD EPYC).", "Together these used 20 vCPU-minutes."]}}